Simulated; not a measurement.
{"formula": "RbMn2PuCl8", "space_group": "R32", "property": "refractive index and optical absorption", "method": {"name": "r²SCAN+U+rVV10 by independent particles, moved to HSE06's gap, without excitons, local fields, phonons or spin–orbit coupling", "program": "dft", "known_error": "In our test on PbTe, whose gap spin–orbit coupling nearly closes, this method falsely made it a solar cell of 28% efficiency."}, "notes": ["Spin–orbit coupling, which is left out, splits a partly filled f shell, and may change the gap and this spectrum markedly.", "The onsets share the error of HSE06's gap. We have no test on such magnets, and in our tests on four magnetic dioxides of actinides HSE06 missed the measured gap by 0.3 eV on average.", "Coordinates of k are in the reciprocal axes of the conventional cell.", "The remaining notes are on the crystal's structure and ground state.", "A partly filled 5f shell has several states in r²SCAN, and a calculation can end in one that is up to 0.1 eV per atom above the lowest, with another gap and another ranking of the magnetic orders.", "r²SCAN puts the filled 5f levels of plutonium too high and the empty ones too low, so the real gap may be much wider than r²SCAN's, as it was by 1.5 to 2 eV in our tests of three dioxides.", "The ground state's two gaps alone don't show whether spin–orbit coupling has inverted the bands.", "With spin–orbit coupling a gap in r²SCAN+U+rVV10 is usually too narrow, unless the bands are inverted, so it needn't be nearer the real one than the gap without.", "r²SCAN+U+rVV10 can choose the wrong magnetic order, or give one to a crystal that really has none."], "caution": "Some of these results are doubtful; see the notes after them.", "structure": {"cell": {"a": 6.328, "c": 29.181}, "sites": [["Rb", "3a", 0, 0, 0], ["Mn", "6c", 0, 0, 0.2567], ["Pu", "3b", 0, 0, 0.5], ["Cl", "6c", 0, 0, 0.3349], ["Cl", "18f", -0.0107, 0.3469, 0.2268]], "relaxed_in": "r²SCAN+U+rVV10 (U = 1.7 eV on Mn)", "starting_structure": "a calculated one from the Alexandria database"}, "values": {"refractive_index_at_long_wavelengths": 1.68, "electronic_permittivity": 2.83, "refractive_index_at_589_nm": 1.7, "refractive_index_at_589_nm_by_polarisation": {"across c": 1.69, "along c": 1.72}, "birefringence_at_long_wavelengths": 0.029, "birefringence_at_589_nm": 0.031, "abbe_number": 45, "onset_of_direct_absorption_at_1_per_μm_eV": 3.61, "onset_above_band_gap_eV": 0.26, "onset_of_direct_absorption_at_10_per_μm_eV": 6.28, "direct_absorption_at_589_nm_per_μm": 0, "efficiency_of_an_ideal_solar_cell_0.5_μm_thick_by_direct_absorption_percent": 0.3}, "ground_state": {"method": "r²SCAN+U+rVV10", "program": "dft", "energy_above_hull_meV_per_atom": 130, "magnetic_order": "ferromagnetic"}, "notes_on_the_results": {"notes": ["Spin–orbit coupling takes much of r²SCAN+U+rVV10's gap, so this spectrum, which lacks it, may be far from the real one.", "Every transition is moved up by 2.59 eV, which makes the least direct gap 3.37 eV, as in HSE06. That is also its band gap, to within 0.02 eV.", "The transition across r²SCAN+U+rVV10's least direct gap, at the zone-boundary point k = (0, 0.5, 1), is forbidden or nearly so: its Kane energy 2|p|²/m is under 0.01 eV. No transition at that point up to 3.0 eV higher has a mean Kane energy of 1 eV.", "Some polarisation reaches 1 per μm at 3.60 eV, but from 3.69 to 4.26 eV none does, and only at 4.31 eV do they all. By axis, it is first reached at 3.60 eV across c and 4.31 eV along c. In between, the strongest absorption falls back to 0.00 per μm, at 3.83 eV.", "Up to 10 eV, the mean ε₂, smoothed by 0.1 eV, has peaks of 0.29 at 5.1 eV, 0.32 at 5.6 eV, 1.0 at 7.3 eV and 2.9 at 8.7 eV.", "The shift exceeds the gap that it corrects, so the strength of the absorption near the edge is uncertain. Where that absorption is strong, the index is uncertain too, even at long wavelengths. In a magnet one shift for all transitions is crude, and those within an ion's own shell, which colour many such crystals, are missing. With Pu, spin–orbit coupling could lower the edge by anything from almost nothing to about 1.2 eV, and no value from this spectrum is corrected for that. If p, d or f levels of Pu form a band edge, spin–orbit coupling mixes them, which can brighten a weak or forbidden transition, though not one that parity forbids, and can shrink the spread between polarisations. r²SCAN+U+rVV10 misplaces the f levels of Pu, so the transitions from or to them are unreliable.", "A weaker band lies below the main absorption, and the onset at 1 per μm may be either's.", "The remaining notes are on the crystal's structure and ground state.", "The ground state's moments on plutonium are the spins alone, without the orbital moments that spin–orbit coupling brings. The real moments on plutonium, and their order, may be quite different, or they may vanish."]}, "run_times": {"this_property": ["HSE06 single point with band energies, 2 runs (12 atoms, 25 k-points, bands at 4 k-points, spin-polarised): 2.0 to 4.5 min each on 16 vCPUs (AMD EPYC).", "PBEsol+U single point, 4 runs (12 atoms, 16 k-points, spin-polarised): 11 s to 2.3 min each on 4 vCPUs (AMD EPYC), summing to 4.6 min.", "PBEsol+U search for the lowest filling of the orbitals (12 atoms, 16 k-points, spin-polarised, light settings): 2.8 min on 4 vCPUs (AMD EPYC).", "r²SCAN+U+rVV10 single point with independent-particle optics, 2 runs (12 atoms, 256 k-points, spin-polarised): 48 s (1 k-point for the optics, 41 empty bands) and 6.8 min (83 empty bands, k·p interpolation between the k-points) on 16 vCPUs (AMD EPYC).", "Together these used 4.3 vCPU-hours."]}}